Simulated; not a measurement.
{"material": "amorphous SiO₂/largely crystalline HfO₂ with an oxide layer of Tl", "family": "dipole layers between amorphous silica and largely crystalline hafnia", "design": {"dopant": "Tl", "codopant": null, "share": 50}, "added_cations_1e14_per_cm2": {"Tl": 7.26}, "method": "Learned potentials made this structure. NEP89 quenched the two films, and PET-MAD relaxed them, and then, with every mass set to 25 u, melted the middle of the stack at 5000 K, held it at 3200 K for 4.5 ps, cooled it to 1400 K in 9 ps and then to 100 K, and relaxed it. r²SCAN at 500 eV (PAW, Γ point, dipole correction) then relaxed it for up to 12 steps, towards 0.12 eV/Å. Atoms tagged 0 stayed where the potentials put them, and those tagged 2 moved as one body. The undoped stacks' and crystalline oxides' values were calculated beforehand in the DFT code, with the same PAW files. A threshold shift is the vacuum step of a blank, which is the same stack with a layer of HfO₂, less this stack's.", "check_against_measurements": "This method missed its check: for six elements, differences between mean shifts were 0.32 V off, where 0.25 was allowed and predicting no change gives 0.44. That supports a large change's direction, and not its size. The other quantities are unchecked. No measured shift was compared for Tl.", "limits": "There is no silicon channel, gate metal or fixed charge, and the layer was put at the interface by hand. The potentials have no explicit long-range electrostatics. PET-MAD's energies favour large dipoles more than r²SCAN's do, so it probably exaggerates differences between layers. The slab's free faces can set its gap. The melt's height is fixed by an assumed volume for each oxide, which the added thickness mostly repeats.", "note": "This is one small glass. Its step scatters from glass to glass by 0.6 to 1.2 V, depending on the layer, so only the mean of many is a prediction. A state's shares are as the DFT code divides it among the atoms, and another division would give other shares.", "zero_of_the_shifts": "The blank only adds HfO₂ to HfO₂, which should shift nothing, yet its vacuum step lies 0.26 ± 0.05 V from that of the stack with no layer, for an unknown cause. So the zero of these shifts is unsure by about that much, and those from the blank were mostly more negative than the measured ones.", "threshold_shift_of_all_cells_V": {"mean": -1.111, "standard_error": 0.082, "cells": 122, "mean_from_the_stack_with_no_layer": -0.859}, "r2SCAN": {"vacuum_step_hafnia_less_silica_eV": -1.821, "slab_gap_eV": 3.023, "highest_filled_state_shares": {"O": 0.56, "Si": 0.02, "Hf": 0.02, "Tl": 0.4}, "lowest_empty_state_shares": {"O": 0.3, "Si": 0.01, "Hf": 0.05, "Tl": 0.64}, "threshold_shift_V": 0.452, "largest_force_left_eV_per_angstrom": 0.11, "dopants": {"Tl": {"effective_coordination_number": 3.39, "oxygen_bond_angstrom": 2.601, "share_of_its_oxygens_on_Si": 0.41, "share_of_its_oxygens_on_Hf": 0.73}}, "Si_O_Si_bridges": 45, "oxygens_on_one_Si": 6, "O_O_bonds": 0}, "structure_from_the_learned_potentials": {"cell_angstrom": [10.5, 10.5, 29.0], "elements": "O O Si O O O O Si Si O O Si O O O Si O O Si Si Si O O Si O O O Si O O Si Si O O O O O Si Si O O O Si Si O O Si O O Si O O O O O O O O O Si O Si Si O O O O Si Si O O Si Hf O O O Hf Hf O O O Hf O Hf O Hf Hf O O Hf Hf O O O O Hf O O O O Hf Hf O Hf Hf O O O O O O O O O Hf Hf Hf Hf O O O O O Hf O O Hf O O O O Hf O O O Hf Hf O O O Hf O O O Tl O Tl Tl O Tl Tl Tl Tl Tl O O", "tags": "100010111010110001101101111100110011101101010001000101011110010100001000112212121111212222222122211212122112112211121222122111111112122211221221111111111111", "positions_angstrom": [[10.424, 2.775, 11.619], [0.514, 7.755, 7.959], [7.578, 5.099, 5.997], [5.448, 2.96, 7.352], [10.07, 0.085, 11.745], [6.96, 9.418, 5.78], [9.552, 7.967, 11.653], [9.536, 3.688, 12.582], [2.785, 0.449, 9.509], [1.35, 4.02, 5.413], [2.94, 8.98, 13.078], [0.034, 3.964, 6.397], [1.444, 1.144, 10.127], [5.36, 8.988, 12.11], [3.249, 5.728, 5.643], [6.077, 6.374, 8.251], [7.47, 6.648, 5.424], [9.919, 6.212, 9.735], [0.706, 1.308, 11.589], [3.808, 7.034, 6.407], [6.253, 5.712, 13.343], [7.207, 4.912, 14.401], [5.039, 7.69, 5.578], [8.116, 3.553, 14.475], [1.209, 6.512, 11.703], [7.818, 9.554, 12.683], [8.057, 2.978, 12.903], [5.05, 4.99, 10.678], [6.71, 7.757, 7.684], [0.316, 5.029, 7.589], [7.907, 0.592, 9.238], [3.777, 9.1, 11.727], [4.504, 6.445, 7.781], [2.979, 3.756, 7.484], [9.749, 3.876, 14.244], [3.658, 10.417, 10.779], [9.432, 5.231, 12.062], [4.164, 3.02, 8.308], [10.101, 6.49, 11.31], [8.149, 9.655, 10.061], [4.05, 3.232, 5.16], [2.021, 6.077, 9.271], [5.555, 2.891, 5.745], [8.928, 9.466, 11.452], [9.461, 0.794, 8.591], [3.743, 1.508, 8.717], [9.966, 0.881, 7.062], [7.526, 1.755, 10.225], [0.534, 10.145, 6.749], [2.902, 4.169, 5.893], [2.411, 9.718, 8.488], [5.958, 6.062, 9.839], [6.595, 4.036, 5.233], [5.858, 4.719, 12.081], [0.008, 2.388, 6.785], [6.313, 8.661, 14.685], [7.014, 7.018, 12.731], [3.619, 5.482, 11.273], [3.278, 7.935, 10.698], [0.559, 6.25, 8.6], [9.084, 4.483, 5.832], [6.569, 8.549, 13.089], [1.488, 8.949, 7.403], [4.667, 3.748, 9.706], [8.576, 0.774, 6.252], [6.12, 1.372, 5.57], [6.996, 5.216, 7.533], [7.029, 0.372, 6.506], [2.532, 6.526, 10.73], [2.605, 8.134, 6.517], [6.599, 0.377, 8.13], [6.583, 7.89, 6.06], [3.717, 2.296, 18.178], [2.084, 9.119, 20.266], [6.447, 5.579, 23.832], [1.528, 0.331, 22.026], [6.454, 3.896, 19.807], [2.639, 9.078, 22.307], [4.943, 2.937, 16.929], [9.305, 3.829, 21.827], [5.034, 6.268, 14.252], [3.336, 5.918, 18.5], [10.376, 3.282, 18.023], [0.924, 3.956, 19.674], [4.005, 2.081, 23.796], [0.655, 1.526, 17.338], [0.053, 0.327, 23.413], [4.058, 0.331, 21.832], [9.254, 2.08, 23.787], [2.642, 2.08, 22.316], [7.889, 5.578, 22.304], [9.252, 5.583, 23.783], [6.448, 9.074, 23.832], [5.017, 2.407, 19.777], [1.196, 2.079, 23.84], [5.304, 0.325, 23.416], [4.056, 3.828, 21.832], [7.685, 2.669, 15.71], [9.63, 1.127, 16.238], [6.774, 3.826, 22.025], [6.13, 7.202, 19.602], [5.302, 7.325, 23.41], [1.314, 10.293, 18.153], [5.303, 3.826, 23.417], [7.891, 2.077, 22.309], [10.235, 5.613, 19.503], [2.168, 5.63, 20.274], [1.525, 3.828, 22.026], [3.917, 6.012, 16.628], [7.472, 2.031, 20.228], [9.303, 7.327, 21.82], [6.775, 0.327, 22.022], [1.567, 1.983, 20.007], [4.237, 0.244, 18.692], [8.278, 2.069, 17.649], [0.05, 3.828, 23.415], [6.033, 0.558, 19.78], [2.639, 5.58, 22.31], [1.195, 5.581, 23.834], [9.307, 0.332, 21.825], [2.524, 4.002, 18.406], [4.053, 7.326, 21.826], [6.448, 2.075, 23.836], [3.028, 9.158, 18.27], [6.898, 0.683, 17.97], [5.051, 5.324, 19.371], [0.466, 0.083, 20.056], [7.413, 5.692, 20.242], [9.644, 0.999, 18.869], [1.776, 7.356, 18.258], [4.243, 7.743, 19.101], [0.05, 7.328, 23.407], [6.789, 9.112, 20.063], [1.522, 7.329, 22.015], [4.005, 9.076, 23.782], [7.889, 9.077, 22.302], [5.232, 7.438, 16.021], [3.887, 8.801, 16.467], [6.773, 7.328, 22.014], [1.197, 9.075, 23.832], [0.693, 7.279, 19.976], [9.254, 9.079, 23.777], [4.003, 5.581, 23.787], [2.464, 1.802, 16.649], [9.032, 5.576, 17.289], [1.723, 1.324, 12.794], [6.003, 1.676, 11.887], [5.478, 0.946, 15.49], [6.489, 7.279, 17.627], [2.086, 7.098, 14.346], [3.602, 3.958, 15.092], [9.416, 9.65, 14.826], [8.542, 9.083, 17.83], [1.925, 10.497, 14.546], [9.977, 8.842, 19.803], [7.548, 3.826, 18.201]]}, "structure_after_r2SCAN": {"cell_angstrom": [10.5, 10.5, 29.0], "elements": "O O Si O O O O Si Si O O Si O O O Si O O Si Si Si O O Si O O O Si O O Si Si O O O O O Si Si O O O Si Si O O Si O O Si O O O O O O O O O Si O Si Si O O O O Si Si O O Si Hf O O O Hf Hf O O O Hf O Hf O Hf Hf O O Hf Hf O O O O Hf O O O O Hf Hf O Hf Hf O O O O O O O O O Hf Hf Hf Hf O O O O O Hf O O Hf O O O O Hf O O O Hf Hf O O O Hf O O O Tl O Tl Tl O Tl Tl Tl Tl Tl O O", "tags": "100010111010110001101101111100110011101101010001000101011110010100001000112212121111212222222122211212122112112211121222122111111112122211221221111111111111", "positions_angstrom": [[10.429, 2.768, 11.571], [0.514, 7.755, 7.959], [7.578, 5.099, 5.997], [5.448, 2.96, 7.352], [10.081, 0.078, 11.71], [6.96, 9.418, 5.78], [9.585, 7.964, 11.655], [9.51, 3.656, 12.518], [2.791, 0.445, 9.499], [1.35, 4.02, 5.413], [2.957, 8.959, 13.063], [0.034, 3.964, 6.397], [1.444, 1.144, 10.086], [5.368, 8.966, 12.062], [3.249, 5.728, 5.643], [6.077, 6.374, 8.251], [7.47, 6.648, 5.424], [9.921, 6.204, 9.736], [0.704, 1.303, 11.539], [3.808, 7.034, 6.407], [6.257, 5.686, 13.266], [7.2, 4.886, 14.328], [5.039, 7.69, 5.578], [8.032, 3.476, 14.346], [1.22, 6.49, 11.688], [7.833, 9.528, 12.67], [8.004, 2.983, 12.756], [5.05, 4.986, 10.654], [6.71, 7.757, 7.684], [0.316, 5.029, 7.589], [7.914, 0.564, 9.23], [3.778, 9.08, 11.703], [4.504, 6.445, 7.781], [2.979, 3.756, 7.484], [9.684, 3.747, 14.195], [3.653, 10.405, 10.768], [9.455, 5.223, 12.072], [4.164, 3.02, 8.308], [10.115, 6.48, 11.308], [8.165, 9.623, 10.041], [4.05, 3.232, 5.16], [2.025, 6.068, 9.256], [5.555, 2.891, 5.745], [8.942, 9.456, 11.436], [9.461, 0.794, 8.591], [3.743, 1.508, 8.717], [9.966, 0.881, 7.062], [7.531, 1.714, 10.229], [0.534, 10.145, 6.749], [2.902, 4.169, 5.893], [2.411, 9.718, 8.488], [5.954, 6.069, 9.836], [6.595, 4.036, 5.233], [5.872, 4.676, 12.03], [0.008, 2.388, 6.785], [6.312, 8.597, 14.633], [7.03, 6.99, 12.664], [3.624, 5.468, 11.26], [3.272, 7.921, 10.676], [0.559, 6.25, 8.6], [9.084, 4.483, 5.832], [6.573, 8.515, 13.032], [1.488, 8.949, 7.403], [4.674, 3.739, 9.696], [8.576, 0.774, 6.252], [6.12, 1.372, 5.57], [6.996, 5.216, 7.533], [7.029, 0.372, 6.506], [2.537, 6.508, 10.714], [2.605, 8.134, 6.517], [6.599, 0.377, 8.13], [6.583, 7.89, 6.06], [3.523, 2.198, 17.925], [1.894, 9.025, 20.038], [6.144, 5.492, 23.613], [1.226, 0.244, 21.807], [6.26, 3.801, 19.565], [2.336, 8.99, 22.089], [4.783, 2.851, 16.724], [9.002, 3.742, 21.609], [5.008, 6.237, 14.127], [3.163, 5.824, 18.291], [10.261, 3.142, 17.719], [0.747, 3.839, 19.392], [3.702, 1.994, 23.578], [0.439, 1.37, 16.979], [-0.25, 0.24, 23.194], [3.756, 0.244, 21.613], [8.951, 1.993, 23.569], [2.339, 1.993, 22.098], [7.586, 5.491, 22.086], [8.949, 5.496, 23.565], [6.146, 8.986, 23.614], [4.799, 2.33, 19.549], [0.893, 1.992, 23.621], [5.001, 0.238, 23.198], [3.753, 3.74, 21.614], [7.517, 2.562, 15.52], [9.355, 0.869, 16.004], [6.472, 3.739, 21.806], [5.923, 7.105, 19.444], [5.0, 7.238, 23.192], [1.164, 10.244, 17.933], [5.0, 3.739, 23.199], [7.588, 1.99, 22.091], [10.048, 5.501, 19.267], [1.958, 5.546, 20.041], [1.223, 3.741, 21.808], [3.784, 5.935, 16.439], [7.243, 1.932, 20.002], [9.0, 7.24, 21.602], [6.472, 0.24, 21.804], [1.403, 1.92, 19.883], [4.028, 0.156, 18.476], [8.073, 1.934, 17.437], [-0.252, 3.741, 23.197], [5.791, 0.477, 19.566], [2.336, 5.493, 22.092], [0.892, 5.494, 23.615], [9.004, 0.245, 21.607], [2.364, 3.912, 18.177], [3.75, 7.239, 21.608], [6.145, 1.988, 23.618], [2.846, 9.061, 18.047], [6.67, 0.569, 17.763], [4.854, 5.243, 19.185], [0.29, 0.011, 19.81], [7.204, 5.593, 20.029], [9.486, 0.929, 18.623], [1.598, 7.274, 18.015], [4.06, 7.665, 18.887], [-0.252, 7.241, 23.189], [6.604, 9.028, 19.881], [1.219, 7.242, 21.797], [3.703, 8.989, 23.564], [7.586, 8.99, 22.084], [5.12, 7.361, 15.883], [3.747, 8.722, 16.263], [6.47, 7.24, 21.796], [0.894, 8.988, 23.614], [0.498, 7.178, 19.726], [8.952, 8.992, 23.559], [3.701, 5.494, 23.569], [2.284, 1.73, 16.37], [8.866, 5.48, 17.041], [1.737, 1.315, 12.736], [5.911, 1.665, 11.772], [5.335, 0.776, 15.282], [6.352, 7.169, 17.483], [2.032, 7.015, 14.336], [3.474, 3.818, 14.845], [9.323, 9.079, 14.834], [8.274, 8.994, 17.719], [1.677, 10.37, 14.377], [9.813, 8.765, 19.607], [7.404, 3.719, 17.993]]}, "run_times": ["melt and quench of 2 cells with the learned potential PET-MAD, 64 runs (156 atoms): 1,839 to 5,260 s each on 4 vCPUs (AMD EPYC, Intel Xeon).", "r²SCAN relaxation, 122 runs (156 atoms): 89 to 1,435 s each on 16 vCPUs (AMD EPYC, Intel Xeon).", "HSE06 single point, 4 runs (156 atoms): 441 to 870 s each on 16 vCPUs (AMD EPYC, Intel Xeon)."]}